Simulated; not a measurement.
{"formula": "BiInSn2Se5", "space_group": "Cmc2_1", "property": "refractive index and optical absorption", "method": {"name": "r²SCAN with spin–orbit coupling, by independent particles, with the shift that would give HSE06's gap without the coupling, and without excitons, local fields or phonons", "program": "dft", "known_error": "In our tests it missed 15 measured gaps of compounds of Tl, Pb or Bi by 0.4 eV on average, mostly too low, and eight refractive indices were 4% too high."}, "notes": ["Each transition is smeared by 0.1 eV, which limits how well an onset is placed.", "Local fields would lower the index and the absorption most for light polarised perpendicular to its layers. In our tests on four layered semiconductors, that index less the one within the layers was 0.2 to 0.6 too high, so a large birefringence may be half the real one, and a small one many times too small or of the wrong sign.", "The remaining notes are on the crystal's structure and ground state.", "Without spin–orbit coupling, the gap in r²SCAN+rVV10 of a compound of Pb, Bi or Po can be far wider than the real one, as it is in PbTe and Bi₂Te₃.", "With spin–orbit coupling a gap in r²SCAN+rVV10 is usually too narrow, so it needn't be nearer the real one than the gap without."], "caution": "The crystal's structure or ground state is in some doubt; see the notes after the results.", "values": {"refractive_index_at_long_wavelengths": 3.79, "electronic_permittivity": 14.4, "refractive_index_at_589_nm": 4.6, "refractive_index_at_589_nm_by_polarisation": {"along a": 4.84, "along b": 4.34, "along c": 4.67}, "birefringence_at_long_wavelengths": 0.447, "birefringence_at_589_nm": 0.504, "abbe_number": null, "onset_of_direct_absorption_at_1_per_μm_eV": 1.12, "onset_above_band_gap_eV": 0.08, "onset_of_direct_absorption_at_10_per_μm_eV": 1.66, "direct_absorption_at_589_nm_per_μm": 36, "efficiency_of_an_ideal_solar_cell_0.5_μm_thick_by_direct_absorption_percent": 29.2}, "structure": {"cell": {"a": 4.088, "b": 18.462, "c": 13.318}, "sites": [["Bi", "4a", 0, 0.2007, 0], ["In", "4a", 0, 0.4545, 0.4041], ["Sn", "4a", 0, 0.1284, 0.2946], ["Sn", "4a", 0, 0.1374, 0.6451], ["Se", "4a", 0, 0.0351, 0.0236], ["Se", "4a", 0, 0.2902, 0.6595], ["Se", "4a", 0, 0.3172, 0.3458], ["Se", "4a", 0, 0.3547, 0.9999], ["Se", "4a", 0, 0.4714, 0.7431]], "relaxed_in": "r²SCAN+rVV10", "starting_structure": "a calculated one from the Alexandria database"}, "ground_state": {"method": "r²SCAN+rVV10", "program": "dft", "energy_above_hull_meV_per_atom": 29, "magnetic_order": "none"}, "notes_on_the_results": {"notes": ["Every transition is moved up by 0.22 eV, which without the coupling would make the least direct gap 1.52 eV, as in HSE06. The coupling narrows r²SCAN's least direct gap by 0.42 eV, to 0.89 eV, which the shift makes 1.11 eV. It narrows r²SCAN's band gap by 0.40 eV, and the same change turns the 1.43 eV in HSE06 into 1.03 eV.", "Some polarisation reaches 1 per μm at 1.11 eV, and at 1.33 eV all of them do, a spread of 0.22 eV. By axis, it is first reached at 1.11 eV along a, 1.33 eV along b and 1.11 eV along c.", "Up to 8 eV, the mean ε₂, smoothed by 0.1 eV, has a peak of 16 at 2.4 eV.", "Light of 589 nm lies above the direct gap, so the index there is the real part of a complex one, which we haven't tested and which can change fast with the wavelength. The mean index doesn't rise from 656 nm to 486, where it is 4.83 and 3.94, so it has no Abbe number.", "Sunlight (AM1.5G) offers 46.5 mA/cm² above the band gap of 1.03 eV, of which a film 500 nm thick on a mirror, with no reflection at its front, absorbs 43.0 by direct transitions. With only the radiative loss of a perfect absorber with that gap, a film's efficiency would be 29.2%.", "Without the coupling, by the same functional and shift, absorption would reach 1 per μm at 1.52 eV, which is 0.09 eV above its band gap of 1.43 eV; the spread between polarisations would be 0.12 eV; at 589 nm the absorption would be 17 per μm and the index 5.13; a film's efficiency would be 28.7%.", "The remaining notes are on the crystal's structure and ground state.", "The ground state's band edges weren't searched for again with spin–orbit coupling, so its gap with that may be too wide."]}, "run_times": {"this_property": ["r²SCAN single point, 2 runs (18 atoms): 17 s (20 k-points) and 43 s (80 k-points) on 4 vCPUs (AMD EPYC).", "r²SCAN single point with band energies, 2 runs (18 atoms, 20 k-points): 21 s (bands at 47 k-points) and 23 s (bands at 48 k-points) on 16 vCPUs (AMD EPYC).", "r²SCAN single point with band energies, 2 runs (18 atoms, 20 k-points): 41 s (bands at 13 k-points) and 45 s (bands at 21 k-points) on 4 vCPUs (AMD EPYC).", "HSE06 single point with band energies (18 atoms, 40 k-points, bands at 9 k-points): 45 s on 32 vCPUs (AMD EPYC).", "r²SCAN+SOC single point with band energies (18 atoms, 20 k-points, with a search for the band edges over many further k-points): 39 s on 16 vCPUs (AMD EPYC).", "r²SCAN+SOC single point with independent-particle optics (18 atoms, 80 k-points, 640-point k-mesh for the optics, 452 bands): 11 min on 16 vCPUs (AMD EPYC).", "r²SCAN single point with independent-particle optics (18 atoms, 80 k-points, 640-point k-mesh for the optics, 226 bands): 2.4 min on 16 vCPUs (AMD EPYC).", "r²SCAN single point with independent-particle optics (18 atoms, 40 k-points, 20-point k-mesh for the optics, 226 bands, k·p interpolation between the k-points): 2.6 min on 4 vCPUs (AMD EPYC).", "Together these used 4.7 vCPU-hours."]}}